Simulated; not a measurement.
{"material": "bilayer VI₂", "family": "bilayers of layered halides, oxides and other crystals", "design": {"layer": "VI2"}, "joint": "bilayer VI₂", "method": "Two layers in vacuum, at 0 K, with their atoms and lattice relaxed in r²SCAN+rVV10 (PAW, 500 eV, and 700 eV for the lattice). They are also pressed up to 1.2 Å closer and relaxed again, and the lower minimum is kept. Stiffnesses are those between the layers' centres of mass, with each plane of atoms free to move as a whole, and that for shear is the mean of two directions. The parted layers keep the joint's lattice. Where a crystal has two unlike gaps that alternate, only one is calculated. Band gaps are found on a k-mesh, where any spin–orbit shift is r²SCAN's, and any shift to HSE06 is interpolated from a mesh that may be coarser. Energies and forces have no spin–orbit coupling or dipole correction. No other stacking, magnetic order or charge-density wave is sought.", "check_against_measurements": {"summary": "The gap was compared with those of 43 bulk crystals (Crystallography Open Database), 36 of them with halogens outermost. On the 40 that gave a value it was 0.02 Å too wide on average, and 0.11 Å off in a change between two of them, against 1.0 Å for predicting none. Only three had gaps under 2 Å, which came out about 0.16 Å too narrow, and without them the error is 0.09 Å against 0.46. All but one had at most 8 atoms in a layer's cell, as only half of the list does. The comparison leaves out hydroxides, which are unchecked, and five layers with pnictogens outermost that had been compared earlier, one of which was 1.1 Å wider than its bulk crystal. The stiffnesses were compared with 13 crystals' each, nearly all from a bulk crystal's elastic constants or vibrations, which needn't be a bilayer's. A change in the shear stiffness was off by a factor of 2.3, against 2.7 for predicting none, and one in the normal stiffness by a factor of 2.6, which is no better than predicting none. Without that same pnictogen the factors are 1.5 and 1.9. The work of separation is unchecked.", "properties": {"gap between the layers": {"bar": "met", "least_change_taken_as_resolved": "0.35 Å"}}, "failed": {"normal stiffness": "an error in a change of 0.96 in the logarithm, against a bar of 0.25 and 0.88 for predicting no change"}}, "start": "The layers began as they lie in a library's structure of the crystal, in space group 164, which a learned potential had relaxed. Their gap began at 3.94 Å. Once relaxed, they were pressed 1.2 Å closer and relaxed again, which led to the same energy, within 0.002 J/m².", "spins": "The spins began parallel. In one layer as it began, they lower the cell's energy by 2.23 eV. The cell's moment is 6.00 μB.", "k_mesh": [15, 15], "values": {"normal_stiffness_GPa_per_nm": 35.6, "breathing_mode_per_cm": 23.9, "breathing_mode_share_of_rigid_motion": 1.0, "shear_stiffness_GPa_per_nm": 10.0, "shear_modes_per_cm": [12.7, 12.7], "gap_between_outermost_nuclei_angstrom": 3.529, "nearest_atoms": "I–I", "nearest_distance_angstrom": 4.24, "work_of_separation_J_per_m2": 0.208, "rigid_pull_angstrom_and_J_per_m2": [[-0.3545, 0.0336], [-0.1745, 0.0068], [0.0055, 0.0], [0.1855, 0.0055], [0.3655, 0.0179], [0.5455, 0.0338], [0.7255, 0.0508], [0.9055, 0.0676], [1.0855, 0.0833]], "one_layer_as_it_lies_in_the_joint": {"method": "HSE06 without spin–orbit coupling", "band_gap_eV": 3.75}, "bilayer": {"method": "HSE06 without spin–orbit coupling", "band_gap_eV": 3.61}}, "structure_before_relaxing": {"lattice_angstrom": [[4.1164, 0.0, 0.0], [-2.0582, 3.5649, 0.0], [0.0, 0.0, 25.92]], "symbols": ["V", "I", "I", "V", "I", "I"], "positions_angstrom": [[0.0, 0.0, 9.4], [2.058, 1.188, 7.812], [0.0, 2.377, 10.989], [0.0, 0.0, 16.52], [2.058, 1.188, 14.931], [0.0, 2.377, 18.108]], "layer": [0, 0, 0, 1, 1, 1]}, "structure": {"lattice_angstrom": [[4.0806, 0.0, 0.0], [-2.0403, 3.5339, 0.0], [0.0, 0.0, 25.92]], "symbols": ["V", "I", "I", "V", "I", "I"], "positions_angstrom": [[0.0, 0.0, 9.597], [2.04, 1.178, 7.998], [0.0, 2.356, 11.193], [0.0, 0.0, 16.317], [2.04, 1.178, 14.722], [0.0, 2.356, 17.916]], "layer": [0, 0, 0, 1, 1, 1]}, "run_times": ["r²SCAN+rVV10 single points (3 atoms): 6 s on 4 vCPUs (AMD EPYC).", "r²SCAN+rVV10 single points (3 atoms): 7 s on 16 vCPUs (AMD EPYC).", "r²SCAN+rVV10 relaxation of the lattice in the DFT code, 2 runs (6 atoms): 49 to 109 s each on 16 vCPUs (AMD EPYC).", "r²SCAN+rVV10 relaxation, 3 runs (3 to 6 atoms): 13 to 23 s each on 16 vCPUs (AMD EPYC, Intel Xeon).", "r²SCAN+rVV10 single points, 13 runs (6 atoms): 14 to 309 s each on 16 vCPUs (AMD EPYC, Intel Xeon).", "r²SCAN+rVV10 band edges, 4 runs (3 to 6 atoms): 8 to 19 s each on 16 vCPUs (AMD EPYC, Intel Xeon).", "HSE06 band edges, 2 runs (3 to 6 atoms): 76 to 299 s each on 16 vCPUs (AMD EPYC)."]}